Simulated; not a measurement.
{"formula": "CdTe", "space_group": "P6_422", "property": "pair of antisites", "of": {"defect": "Cd and Te on each other's sites", "charge": 0}, "method": {"name": "r²SCAN+rVV10 supercell, relaxed in a fixed cell", "program": "dft", "known_error": "It wasn't checked against measurement; in our tests larger cells changed it by up to 0.52 eV, and may change it by more where the two atoms aren't neighbours or leave their sites."}, "notes": ["Two nearby atoms of unlike elements, from among Cd and Te, were exchanged in a supercell of 72 atoms that repeats every 10.4 Å, and all atoms were relaxed in the fixed cell.", "Only the neutral defect was calculated, though in a crystal with a gap a charged one may cost less.", "The values leave out spin–orbit coupling.", "The remaining notes are on the crystal's structure and ground state.", "A real form can lie above another if it is made at high pressure or temperature. DFT can also misrank two forms, as r²SCAN puts rutile above anatase, and hcp Co above bcc.", "Without spin–orbit coupling, a narrow gap in r²SCAN+rVV10 of a compound of Sb, Te, Hg or Tl can be too wide as well as too narrow."], "structure": {"cell": {"a": 4.526, "c": 10.426}, "sites": [["Cd", "3c", 0.5, 0, 0], ["Te", "3d", 0.5, 0, 0.5]], "relaxed_in": "r²SCAN+rVV10", "starting_structure": "a calculated one from the Materials Project"}, "values": {"energy_to_exchange_two_nearby_atoms_eV": 3.04}, "ground_state": {"method": "r²SCAN+rVV10", "program": "dft", "energy_above_hull_meV_per_atom": 72, "magnetic_order": "none"}, "notes_on_the_results": {"notes": ["The pair is Cd–Te (2.85 Å), whose exchange takes 3.04 eV.", "The mean distance to the atoms that were nearest to each site goes from 2.85 to 3.11 Å with Te on Cd's site (3 Te and 1 Cd, which end at 2.80 to 3.66 Å) and from 2.85 to 3.13 Å with Cd on Te's site (1 Te and 3 Cd, which end at 2.75 to 3.86 Å). Those atoms are each site's nearest before the swap, and needn't be so afterwards. The distances that shorten by 0.4 Å or more, to under 3.6 Å, are 1 Cd–Te from 4.15 to 2.99 Å, 1 Cd–Te from 4.53 to 3.19 Å, 1 Cd–Cd from 4.15 to 3.47 Å, 1 Cd–Te from 4.15 to 3.46 Å and 1 Cd–Cd from 4.29 to 3.55 Å. In all, 1 Te and 2 Cd move by 0.8 to 1.3 Å.", "The crystal's gap in r²SCAN+rVV10 is 0.64 eV, and the swap leaves no level deep in it, and no free electrons or holes.", "A learned potential (PET-OMat) gave DFT its first guess, and found no other low minimum by pushing the atoms around this pair, leaving aside any in which it goes back.", "The remaining notes are on the crystal's structure and ground state.", "The crystal's relaxation began in space group P3_121 with 6 atoms in the primitive cell, and ended within 0.03 Å of the higher symmetry of space group P6_422.", "The crystal lies 72 meV per atom above another structure of this formula, a measured one (COD 9008840) in space group F-43m."]}, "run_times": {"this_property": ["The learned potential PET-OMat, relaxations of a supercell with an antisite pair (72 atoms, 1 defect position): 78 s on 16 vCPUs (AMD EPYC).", "r²SCAN+rVV10 relaxation in a fixed cell, 2 runs (72 atoms, 12 k-points): 3.9 min (7 steps) and 4.6 min (8 steps) on 16 vCPUs (AMD EPYC).", "r²SCAN+rVV10 single point, 3 runs (72 atoms): from 2.9 min to 3.8 min (both of those: 12 k-points, spin-polarised) on 16 vCPUs (AMD EPYC), summing to 9.7 min.", "r²SCAN+rVV10 single point, 2 runs (6 atoms): 8 s (288 k-points) and 11 s (144 k-points) on 4 vCPUs (AMD EPYC).", "Together these used 5.2 vCPU-hours.", "Its runs, timed or not, include those on the perfect crystal."]}}